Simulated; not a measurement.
{"series": "A free film of monoclinic (P2₁/c) Hf0.5Zr0.5O2 with (-111) faces, 6 layers of cations thick, at its crystal's own lattice, with both faces ended alike, doped with 1 × (2 Y for Hf and 1 O vacancy) in the cell", "what_changes": "the ending", "about": "These values are gathered from the members' own records, and the series may have further members that aren't given here. A pair of members is compared in the methods that have both. The methods disagree on it if two put it in opposite orders, each by more than any stated margin, and it's otherwise too close to tell if one is within that margin. Signs are counted likewise. A percentage is null where the mean size is within the margin. Agreement between methods doesn't show that they're right.", "quantities": [{"quantity": "the segregation energy from the middle to the top layer, in eV for each atom of the first-named dopant", "methods_and_checks": ["Single points, in VASP unless another code is named, on r²SCAN+rVV10 structures that the learned potential PET-MAD searched, at 0 K with static nuclei. One-shot HSE06 is HSE06's energy and levels on r²SCAN+rVV10's orbitals, without self-consistency. Each member is in the lowest form that was found to keep its phase and its dopants' depth, and their sites in those needn't be alike. r²SCAN+rVV10's segregation energies, against 4 estimated from annealed surfaces (Y in ZrO2 and Al2O3, Ca in MgO and Mg in Al2O3): 143% off on average (our mark is 50%), and 3 are too large in size; 4 of 4 have the right sign. This missed our marks. Their trends across dopants, and the solution energies, are unchecked. A search with twice the effort, from another seed, found a lower form, by over 0.05 eV a cell, in 3 of 35 of the dopants' depths that keep their phase. The largest gain was 1.05 eV a cell, or 70% of their mean solution energy."], "members": [{"member": "bare", "note": "Its record lists doubts. With the dopants in the second layer, the O vacancy has ended at or partly at the top face, so the values there include its own segregation.", "r²SCAN+rVV10": -1.122, "r²SCAN": -1.085, "PBEsol": -1.032, "LDA": -1.073, "one-shot HSE06": -1.061}, {"member": "2 × (H2O taken up) on each face", "r²SCAN+rVV10": -0.928, "r²SCAN": -0.87, "PBEsol": -0.815, "LDA": -0.875, "one-shot HSE06": -0.842}], "agreement": {"margin": 0.03, "all methods": {"on_each_member's_sign": {"agree": 2, "disagree": 0}, "on_each_pair's_order": {"agree": 1, "disagree": 0}}, "r²SCAN against r²SCAN+rVV10": {"on_each_member's_sign": {"agree": 2, "disagree": 0}, "on_each_pair's_order": {"agree": 1, "disagree": 0}, "mean_difference": 0.0475, "mean_absolute_difference_as_percent_of_the_mean_size": 4.6, "mean_absolute_difference_in_changes_between_members_as_percent_of_their_mean_size": 10.8}, "PBEsol against r²SCAN+rVV10": {"on_each_member's_sign": {"agree": 2, "disagree": 0}, "on_each_pair's_order": {"agree": 1, "disagree": 0}, "mean_difference": 0.102, "mean_absolute_difference_as_percent_of_the_mean_size": 9.9, "mean_absolute_difference_in_changes_between_members_as_percent_of_their_mean_size": 11.9}, "LDA against r²SCAN+rVV10": {"on_each_member's_sign": {"agree": 2, "disagree": 0}, "on_each_pair's_order": {"agree": 1, "disagree": 0}, "mean_difference": 0.051, "mean_absolute_difference_as_percent_of_the_mean_size": 5.0, "mean_absolute_difference_in_changes_between_members_as_percent_of_their_mean_size": 2.1}, "one-shot HSE06 against r²SCAN+rVV10": {"on_each_member's_sign": {"agree": 2, "disagree": 0}, "on_each_pair's_order": {"agree": 1, "disagree": 0}, "mean_difference": 0.0735, "mean_absolute_difference_as_percent_of_the_mean_size": 7.2, "mean_absolute_difference_in_changes_between_members_as_percent_of_their_mean_size": 12.9}}}, {"quantity": "the segregation energy from the middle to the second layer, in eV for each atom of the first-named dopant", "methods_and_checks": ["Single points, in VASP unless another code is named, on r²SCAN+rVV10 structures that the learned potential PET-MAD searched, at 0 K with static nuclei. One-shot HSE06 is HSE06's energy and levels on r²SCAN+rVV10's orbitals, without self-consistency. Each member is in the lowest form that was found to keep its phase and its dopants' depth, and their sites in those needn't be alike. r²SCAN+rVV10's segregation energies, against 4 estimated from annealed surfaces (Y in ZrO2 and Al2O3, Ca in MgO and Mg in Al2O3): 143% off on average (our mark is 50%), and 3 are too large in size; 4 of 4 have the right sign. This missed our marks. Their trends across dopants, and the solution energies, are unchecked. A search with twice the effort, from another seed, found a lower form, by over 0.05 eV a cell, in 3 of 35 of the dopants' depths that keep their phase. The largest gain was 1.05 eV a cell, or 70% of their mean solution energy."], "members": [{"member": "bare", "note": "Its record lists doubts. With the dopants in the second layer, the O vacancy has ended at or partly at the top face, so the values there include its own segregation.", "r²SCAN+rVV10": -0.533, "r²SCAN": -0.503, "PBEsol": -0.507, "LDA": -0.587, "one-shot HSE06": -0.512}, {"member": "2 × (H2O taken up) on each face", "r²SCAN+rVV10": -0.193, "r²SCAN": -0.158, "PBEsol": -0.155, "LDA": -0.216, "one-shot HSE06": -0.147}], "agreement": {"margin": 0.03, "all methods": {"on_each_member's_sign": {"agree": 2, "disagree": 0}, "on_each_pair's_order": {"agree": 1, "disagree": 0}}, "r²SCAN against r²SCAN+rVV10": {"on_each_member's_sign": {"agree": 2, "disagree": 0}, "on_each_pair's_order": {"agree": 1, "disagree": 0}, "mean_difference": 0.0325, "mean_absolute_difference_as_percent_of_the_mean_size": 9.0, "mean_absolute_difference_in_changes_between_members_as_percent_of_their_mean_size": 1.5}, "PBEsol against r²SCAN+rVV10": {"on_each_member's_sign": {"agree": 2, "disagree": 0}, "on_each_pair's_order": {"agree": 1, "disagree": 0}, "mean_difference": 0.032, "mean_absolute_difference_as_percent_of_the_mean_size": 8.8, "mean_absolute_difference_in_changes_between_members_as_percent_of_their_mean_size": 3.5}, "LDA against r²SCAN+rVV10": {"on_each_member's_sign": {"agree": 2, "disagree": 0}, "on_each_pair's_order": {"agree": 1, "disagree": 0}, "mean_difference": -0.0385, "mean_absolute_difference_as_percent_of_the_mean_size": 10.6, "mean_absolute_difference_in_changes_between_members_as_percent_of_their_mean_size": 9.1}, "one-shot HSE06 against r²SCAN+rVV10": {"on_each_member's_sign": {"agree": 2, "disagree": 0}, "on_each_pair's_order": {"agree": 1, "disagree": 0}, "mean_difference": 0.0335, "mean_absolute_difference_as_percent_of_the_mean_size": 9.2, "mean_absolute_difference_in_changes_between_members_as_percent_of_their_mean_size": 7.4}}}, {"quantity": "the segregation energy from the second to the top layer, in eV for each atom of the first-named dopant", "methods_and_checks": ["Single points, in VASP unless another code is named, on r²SCAN+rVV10 structures that the learned potential PET-MAD searched, at 0 K with static nuclei. One-shot HSE06 is HSE06's energy and levels on r²SCAN+rVV10's orbitals, without self-consistency. Each member is in the lowest form that was found to keep its phase and its dopants' depth, and their sites in those needn't be alike. r²SCAN+rVV10's segregation energies, against 4 estimated from annealed surfaces (Y in ZrO2 and Al2O3, Ca in MgO and Mg in Al2O3): 143% off on average (our mark is 50%), and 3 are too large in size; 4 of 4 have the right sign. This missed our marks. Their trends across dopants, and the solution energies, are unchecked. A search with twice the effort, from another seed, found a lower form, by over 0.05 eV a cell, in 3 of 35 of the dopants' depths that keep their phase. The largest gain was 1.05 eV a cell, or 70% of their mean solution energy."], "members": [{"member": "bare", "note": "Its record lists doubts. With the dopants in the second layer, the O vacancy has ended at or partly at the top face, so the values there include its own segregation.", "r²SCAN+rVV10": -0.59, "r²SCAN": -0.581, "PBEsol": -0.525, "LDA": -0.486, "one-shot HSE06": -0.549}, {"member": "2 × (H2O taken up) on each face", "r²SCAN+rVV10": -0.734, "r²SCAN": -0.712, "PBEsol": -0.66, "LDA": -0.659, "one-shot HSE06": -0.695}], "agreement": {"margin": 0.03, "all methods": {"on_each_member's_sign": {"agree": 2, "disagree": 0}, "on_each_pair's_order": {"agree": 1, "disagree": 0}}, "r²SCAN against r²SCAN+rVV10": {"on_each_member's_sign": {"agree": 2, "disagree": 0}, "on_each_pair's_order": {"agree": 1, "disagree": 0}, "mean_difference": 0.0155, "mean_absolute_difference_as_percent_of_the_mean_size": 2.3, "mean_absolute_difference_in_changes_between_members_as_percent_of_their_mean_size": 9.0}, "PBEsol against r²SCAN+rVV10": {"on_each_member's_sign": {"agree": 2, "disagree": 0}, "on_each_pair's_order": {"agree": 1, "disagree": 0}, "mean_difference": 0.0695, "mean_absolute_difference_as_percent_of_the_mean_size": 10.5, "mean_absolute_difference_in_changes_between_members_as_percent_of_their_mean_size": 6.3}, "LDA against r²SCAN+rVV10": {"on_each_member's_sign": {"agree": 2, "disagree": 0}, "on_each_pair's_order": {"agree": 1, "disagree": 0}, "mean_difference": 0.0895, "mean_absolute_difference_as_percent_of_the_mean_size": 13.5, "mean_absolute_difference_in_changes_between_members_as_percent_of_their_mean_size": 20.1}, "one-shot HSE06 against r²SCAN+rVV10": {"on_each_member's_sign": {"agree": 2, "disagree": 0}, "on_each_pair's_order": {"agree": 1, "disagree": 0}, "mean_difference": 0.04, "mean_absolute_difference_as_percent_of_the_mean_size": 6.0, "mean_absolute_difference_in_changes_between_members_as_percent_of_their_mean_size": 1.4}}}, {"quantity": "the solution energy in the middle, against the dopants' and the host's own compounds, in eV for each atom of the first-named dopant", "methods_and_checks": ["Single points, in VASP unless another code is named, on r²SCAN+rVV10 structures that the learned potential PET-MAD searched, at 0 K with static nuclei. One-shot HSE06 is HSE06's energy and levels on r²SCAN+rVV10's orbitals, without self-consistency. Each member is in the lowest form that was found to keep its phase and its dopants' depth, and their sites in those needn't be alike. r²SCAN+rVV10's segregation energies, against 4 estimated from annealed surfaces (Y in ZrO2 and Al2O3, Ca in MgO and Mg in Al2O3): 143% off on average (our mark is 50%), and 3 are too large in size; 4 of 4 have the right sign. This missed our marks. Their trends across dopants, and the solution energies, are unchecked. A search with twice the effort, from another seed, found a lower form, by over 0.05 eV a cell, in 3 of 35 of the dopants' depths that keep their phase. The largest gain was 1.05 eV a cell, or 70% of their mean solution energy."], "members": [{"member": "bare", "note": "Its record lists doubts. With the dopants in the second layer, the O vacancy has ended at or partly at the top face, so the values there include its own segregation.", "r²SCAN+rVV10": 0.749, "r²SCAN": 0.757, "PBEsol": 0.698, "LDA": 0.667, "one-shot HSE06": 0.728}, {"member": "2 × (H2O taken up) on each face", "r²SCAN+rVV10": 0.739, "r²SCAN": 0.724, "PBEsol": 0.659, "LDA": 0.649, "one-shot HSE06": 0.689}], "agreement": {"margin": 0.03, "all methods": {"on_each_member's_sign": {"agree": 2, "disagree": 0}, "on_each_pair's_order": {"agree": 0, "disagree": 0, "too_close_to_tell": 1}}, "r²SCAN against r²SCAN+rVV10": {"on_each_member's_sign": {"agree": 2, "disagree": 0}, "on_each_pair's_order": {"agree": 0, "disagree": 0, "too_close_to_tell": 1}, "mean_difference": -0.0035, "mean_absolute_difference_as_percent_of_the_mean_size": 1.5, "mean_absolute_difference_in_changes_between_members_as_percent_of_their_mean_size": null}, "PBEsol against r²SCAN+rVV10": {"on_each_member's_sign": {"agree": 2, "disagree": 0}, "on_each_pair's_order": {"agree": 0, "disagree": 0, "too_close_to_tell": 1}, "mean_difference": -0.0655, "mean_absolute_difference_as_percent_of_the_mean_size": 8.8, "mean_absolute_difference_in_changes_between_members_as_percent_of_their_mean_size": null}, "LDA against r²SCAN+rVV10": {"on_each_member's_sign": {"agree": 2, "disagree": 0}, "on_each_pair's_order": {"agree": 0, "disagree": 0, "too_close_to_tell": 1}, "mean_difference": -0.086, "mean_absolute_difference_as_percent_of_the_mean_size": 11.6, "mean_absolute_difference_in_changes_between_members_as_percent_of_their_mean_size": null}, "one-shot HSE06 against r²SCAN+rVV10": {"on_each_member's_sign": {"agree": 2, "disagree": 0}, "on_each_pair's_order": {"agree": 0, "disagree": 0, "too_close_to_tell": 1}, "mean_difference": -0.0355, "mean_absolute_difference_as_percent_of_the_mean_size": 4.8, "mean_absolute_difference_in_changes_between_members_as_percent_of_their_mean_size": null}}}, {"quantity": "the solution energy in the top layer, against the dopants' and the host's own compounds, in eV for each atom of the first-named dopant", "methods_and_checks": ["Single points, in VASP unless another code is named, on r²SCAN+rVV10 structures that the learned potential PET-MAD searched, at 0 K with static nuclei. One-shot HSE06 is HSE06's energy and levels on r²SCAN+rVV10's orbitals, without self-consistency. Each member is in the lowest form that was found to keep its phase and its dopants' depth, and their sites in those needn't be alike. r²SCAN+rVV10's segregation energies, against 4 estimated from annealed surfaces (Y in ZrO2 and Al2O3, Ca in MgO and Mg in Al2O3): 143% off on average (our mark is 50%), and 3 are too large in size; 4 of 4 have the right sign. This missed our marks. Their trends across dopants, and the solution energies, are unchecked. A search with twice the effort, from another seed, found a lower form, by over 0.05 eV a cell, in 3 of 35 of the dopants' depths that keep their phase. The largest gain was 1.05 eV a cell, or 70% of their mean solution energy."], "members": [{"member": "bare", "note": "Its record lists doubts. With the dopants in the second layer, the O vacancy has ended at or partly at the top face, so the values there include its own segregation.", "r²SCAN+rVV10": -0.374, "r²SCAN": -0.328, "PBEsol": -0.333, "LDA": -0.405, "one-shot HSE06": -0.333}, {"member": "2 × (H2O taken up) on each face", "r²SCAN+rVV10": -0.188, "r²SCAN": -0.146, "PBEsol": -0.157, "LDA": -0.226, "one-shot HSE06": -0.153}], "agreement": {"margin": 0.03, "all methods": {"on_each_member's_sign": {"agree": 2, "disagree": 0}, "on_each_pair's_order": {"agree": 1, "disagree": 0}}, "r²SCAN against r²SCAN+rVV10": {"on_each_member's_sign": {"agree": 2, "disagree": 0}, "on_each_pair's_order": {"agree": 1, "disagree": 0}, "mean_difference": 0.044, "mean_absolute_difference_as_percent_of_the_mean_size": 15.7, "mean_absolute_difference_in_changes_between_members_as_percent_of_their_mean_size": 2.2}, "PBEsol against r²SCAN+rVV10": {"on_each_member's_sign": {"agree": 2, "disagree": 0}, "on_each_pair's_order": {"agree": 1, "disagree": 0}, "mean_difference": 0.036, "mean_absolute_difference_as_percent_of_the_mean_size": 12.8, "mean_absolute_difference_in_changes_between_members_as_percent_of_their_mean_size": 5.4}, "LDA against r²SCAN+rVV10": {"on_each_member's_sign": {"agree": 2, "disagree": 0}, "on_each_pair's_order": {"agree": 1, "disagree": 0}, "mean_difference": -0.0345, "mean_absolute_difference_as_percent_of_the_mean_size": 12.3, "mean_absolute_difference_in_changes_between_members_as_percent_of_their_mean_size": 3.8}, "one-shot HSE06 against r²SCAN+rVV10": {"on_each_member's_sign": {"agree": 2, "disagree": 0}, "on_each_pair's_order": {"agree": 1, "disagree": 0}, "mean_difference": 0.038, "mean_absolute_difference_as_percent_of_the_mean_size": 13.5, "mean_absolute_difference_in_changes_between_members_as_percent_of_their_mean_size": 3.2}}}, {"quantity": "the change in the top's vacuum level over the bottom's, with the dopants in the top layer, in eV", "methods_and_checks": [{"for": ["bare"], "about": "Single points, in VASP unless another code is named, on r²SCAN+rVV10 structures that the learned potential PET-MAD searched, at 0 K with static nuclei. One-shot HSE06 is HSE06's energy and levels on r²SCAN+rVV10's orbitals, without self-consistency. Each member is in the lowest form that was found to keep its phase and its dopants' depth, and their sites in those needn't be alike. It hasn't been checked against measurements. A search with twice the effort, from another seed, found a lower form, by over 0.05 eV a cell, in 3 of 35 of the dopants' depths that keep their phase. The largest gain was 1.05 eV a cell, or 70% of their mean solution energy. A doped film often has several nearly tied forms, and which is lowest can change the vacuum's step by 1 eV, or as much as its whole size."}, {"for": ["2 × (H2O taken up) on each face"], "about": "Single points, in VASP unless another code is named, on r²SCAN+rVV10 structures that the learned potential PET-MAD searched, at 0 K with static nuclei. One-shot HSE06 is HSE06's energy and levels on r²SCAN+rVV10's orbitals, without self-consistency. Each member is in the lowest form that was found to keep its phase and its dopants' depth, and their sites in those needn't be alike. It hasn't been checked against measurements. A search with twice the effort, from another seed, found a lower form, by over 0.05 eV a cell, in 3 of 35 of the dopants' depths that keep their phase. The largest gain was 1.05 eV a cell, or 70% of their mean solution energy. With hydrogen on the faces, the levels depend on which of several nearly tied arrangements is lowest. In 33 of our first 94 watered films with several forms, those within 0.1 eV of each other differed by over 0.5 eV in the vacuum's step, and by up to 1.9 eV, or 30% of an ionisation energy. A doped film often has several nearly tied forms, and which is lowest can change the vacuum's step by 1 eV, or as much as its whole size."}], "members": [{"member": "bare", "note": "Its record lists doubts. With the dopants in the second layer, the O vacancy has ended at or partly at the top face, so the values there include its own segregation.", "r²SCAN+rVV10": -1.11, "r²SCAN": -1.11, "PBEsol": -1.07, "LDA": -1.07}, {"member": "2 × (H2O taken up) on each face", "r²SCAN+rVV10": -1.48, "r²SCAN": -1.48, "PBEsol": -1.43, "LDA": -1.44}], "agreement": {"margin": 0.05, "all methods": {"on_each_member's_sign": {"agree": 2, "disagree": 0}, "on_each_pair's_order": {"agree": 1, "disagree": 0}}, "r²SCAN against r²SCAN+rVV10": {"on_each_member's_sign": {"agree": 2, "disagree": 0}, "on_each_pair's_order": {"agree": 1, "disagree": 0}, "mean_difference": 0.0, "mean_absolute_difference_as_percent_of_the_mean_size": 0.0, "mean_absolute_difference_in_changes_between_members_as_percent_of_their_mean_size": 0.0}, "PBEsol against r²SCAN+rVV10": {"on_each_member's_sign": {"agree": 2, "disagree": 0}, "on_each_pair's_order": {"agree": 1, "disagree": 0}, "mean_difference": 0.045, "mean_absolute_difference_as_percent_of_the_mean_size": 3.5, "mean_absolute_difference_in_changes_between_members_as_percent_of_their_mean_size": 2.7}, "LDA against r²SCAN+rVV10": {"on_each_member's_sign": {"agree": 2, "disagree": 0}, "on_each_pair's_order": {"agree": 1, "disagree": 0}, "mean_difference": 0.04, "mean_absolute_difference_as_percent_of_the_mean_size": 3.1, "mean_absolute_difference_in_changes_between_members_as_percent_of_their_mean_size": 0.0}}}]}